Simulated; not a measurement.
{"formula": "C12H14N2NiO4", "space_group": "C2/c", "property": "orbital make-up of the electronic states", "method": {"name": "r²SCAN+rVV10, with Löwdin's projections of the states", "program": "our DFT code", "known_error": "In our tests on 61 crystals, our DFT code and VASP agreed within 0.05 eV on a centre and 1 point on a share nine times in ten, but another choice of orbitals often changes a share by 10 to 60% of itself, and typically moves a centre by 0.1 eV, or by 0.3 for an early metal's d and 0.7 for a metal's p."}, "notes": ["Our DFT code projects the states on free atoms' orbitals, made orthogonal by Löwdin's method, and our own script averages over energy, so counts and shares are approximate.", "A shell's centre is the mean energy of the middle 80% of its filled states, over all its element's atoms, and its marks are the means around their 10% and 90% points. Its count includes its share of the bonds, so a formally empty shell has one too.", "Energies are from the valence-band top, and states are counted down to −12 eV. A shell may have gaps between its marks, so its centre is a mean and needn't be a level. Weight in a distant band can pull a mark far out, and the centre too.", "The shares of the highest filled and the lowest empty state are means over any states that are degenerate with them. Those within 0.3 eV can differ, since a flatter band nearby can outweigh that state.", "The rest of the states lies in shells that aren't named, such as most elements' outer s, or in no orbital, as between the atoms. Most metals' empty p shells aren't projected on, so their neighbours' counts and shares take in part of that weight.", "The remaining notes are on the crystal's structure and ground state.", "Without a U, the gap in r²SCAN+rVV10 of a compound with moments on an open d shell can be several times too narrow.", "r²SCAN+rVV10 can choose the wrong magnetic order, or give one to a crystal that really has none."], "caution": "Some of these results are doubtful; see the notes after them.", "structure": {"cell": {"a": 19.021, "b": 6.708, "c": 10.21, "beta": 109.03}, "sites": [["N", "8f", 0.0027, 0.1675, 0.0916], ["H", "8f", 0.0261, 0.2668, 0.0411], ["H", "8f", 0.0312, 0.1112, 0.6878], ["H", "8f", 0.0953, -0.0003, 0.4592], ["H", "8f", 0.1036, 0.2328, 0.5446], ["H", "8f", 0.1071, 0.0523, 0.2074], ["H", "8f", 0.1636, 0.3064, 0.1329], ["H", "8f", 0.2188, 0.381, 0.761], ["Ni", "4e", 0, 0.3505, 0.25], ["C", "8f", 0.0549, 0.0022, 0.6344], ["C", "8f", 0.068, 0.1022, 0.5105], ["C", "8f", 0.1127, 0.4601, 0.8748], ["C", "8f", 0.1836, 0.3521, 0.9397], ["C", "8f", 0.2011, 0.2788, 0.0746], ["C", "8f", 0.2328, 0.3234, 0.8656], ["O", "8f", 0.0554, 0.4219, 0.9078], ["O", "8f", 0.1099, 0.4074, 0.2846]], "relaxed_in": "r²SCAN+rVV10", "starting_structure": "a measured one from the Crystallography Open Database"}, "values": {"filled_shells": {"N 2p": {"electrons_per_atom": 3.8, "centre_eV": -5.52, "lower_mark_eV": -10.2, "upper_mark_eV": -1.4}, "H 1s": {"electrons_per_atom": 0.7, "centre_eV": -6.02, "lower_mark_eV": -10.6, "upper_mark_eV": -3.5}, "Ni 3d": {"electrons_per_atom": 8.3, "centre_eV": -1.34, "lower_mark_eV": -4.1, "upper_mark_eV": -0.2}, "C 2p": {"electrons_per_atom": 2.6, "centre_eV": -5.47, "lower_mark_eV": -9.2, "upper_mark_eV": -2.0}, "O 2p": {"electrons_per_atom": 4.7, "centre_eV": -4.0, "lower_mark_eV": -7.5, "upper_mark_eV": -1.5}}, "shares_within_0.3_eV_of_the_valence_band_top_percent": {"Ni 3d": 37, "O 2p": 26, "N 2p": 22, "C 2p": 8, "H 1s": 2, "the rest": 5}, "shares_within_0.3_eV_of_the_conduction_band_bottom_percent": {"C 2p": 72, "O 2p": 19, "Ni 3d": 4, "the rest": 4}, "shares_of_the_highest_filled_state_percent": {"Ni 3d": 33, "N 2p": 32, "O 2p": 16, "C 2p": 10, "H 1s": 3, "the rest": 6}, "shares_of_the_lowest_empty_state_percent": {"C 2p": 73, "O 2p": 19, "Ni 3d": 3, "the rest": 5}}, "ground_state": {"method": "r²SCAN+rVV10", "program": "our DFT code", "energy_above_hull_meV_per_atom": 146, "magnetic_order": "antiferromagnetic"}, "notes_on_the_results": {"notes": ["What a shell has below the lowest energy that is counted, as in the 2s bands of N, O and F, is left out, so its count can be short. That limit may run through a band here, so the marks and centres of N 2p and H 1s may depend on it."]}, "run_times": {"this_property": ["Our DFT code, r²SCAN+rVV10 single point with density of states (66 atoms, 48 k-points, 486-point k-mesh for the density of states, spin-polarised): 18 min on 16 vCPUs (AMD EPYC)."]}}